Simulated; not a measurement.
{"material": "amorphous Hf₈₀Si₂₀ oxide", "family": "optical oxide films and glasses", "design": {"base": "Hf", "second": "Si", "second_percent": 20, "third": null, "third_percent": 0, "fourth": null, "fourth_percent": 0}, "nominal_atomic_percent": {"Hf": 26.67, "O": 66.67, "Si": 6.67}, "method": "One cell of this glass, which learned potentials quenched from the melt and DFT then relaxed. One cell's values scatter about the glass's. Springs kept the hot anions from pairing. So fast a quench leaves more disorder than a real glass has, and the composition may really crystallise or unmix. VASP then calculated the cells in r²SCAN+rVV10 at one k-point, without spin. A cell counts as relaxed if no force is over 0.15 eV/Å. A learned potential proposes how the ions follow a strain or a field, and directions in which it slides are pinned. That can leave one cell's modulus a fifth too high. The moduli are Voigt's averages, an upper bound. Neighbours are counted within 1.32 times the cation's usual distance to its three nearest anions, and their means are over the cations. The mean bond length averages each kind of bond's median. The formation energy is from the elements' crystals and molecules, whose runs had their own cutoff and k-meshes, with no correction. The electrons' responses are plain r²SCAN's. The spectrum is of independent electrons on a finer mesh, with the empty bands raised by HSE06's shift. Tauc's line is fitted where α is 30,000 to 200,000 per cm, and no gap is given where it ends well below the cells' lowest transitions. The index is at 633 nm, from ε∞ in a finite field, with that spectrum's dispersion.", "check_against_measurements": {"summary": "Against measurements on dense films and bulk glasses of oxides and oxynitrides, this method's mean error, and its root-mean-square error in a change, were: density 1% low and 5% (45 cases); Young's modulus 18% low and 21% (29 cases); index 1% high and 3% (34 cases); dielectric constant κ 3% low and 37% (76 cases); Tauc gap 13% low and 23% (31 cases, and 1 with no value). Over amorphous materials of all sorts, they were 1% high and 2% for 50 bond lengths, and 1% high and 13% for 53 coordination numbers. No formation energy or thermal conductivity was compared.", "properties": {"density": {"bar": "met", "least_change_taken_as_resolved": "12%"}, "Young's modulus": {"bar": "missed, with an error in a change of 21% (23% among films), against a bar of 11% and 64% for predicting no change", "least_change_taken_as_resolved": "26%"}, "refractive index": {"bar": "missed, with an error in a change of 4.1% among films, against a bar of 3.5% and 19% for predicting no change", "least_change_taken_as_resolved": "7%"}, "dielectric constant κ": {"bar": "missed, with an error in a change of 37% (45% among films), against a bar of 15% and 90% for predicting no change", "least_change_taken_as_resolved": "57%"}, "Tauc gap": {"bar": "missed, with an error in a change of 23%, against a bar of 9% and 39% for predicting no change", "least_change_taken_as_resolved": "26%"}, "mean bond length": {"bar": "missed, with an error in a change of 2.7% among films, against a bar of 2% and 22% for predicting no change", "least_change_taken_as_resolved": "4%"}, "mean coordination number": {"bar": "missed, with an error in a change of 13% (15% among films), against a bar of 10% and 69% for predicting no change", "least_change_taken_as_resolved": "17%"}}}, "atoms_in_the_cell": {"Hf": 27, "O": 68, "Si": 7}, "density_g_per_cm3": 8.102, "youngs_modulus_gpa": 134.102, "mean_coordination": 5.941, "mean_bond_length_angstrom": 2.041, "formation_energy_ev_per_atom": -3.555, "bulk_modulus_gpa": 111.466, "shear_modulus_gpa": 51.598, "failures": [], "structure_from_the_learned_potential": {"cubic_cell_side_angstrom": 10.808, "positions_angstrom": {"Hf": [[1.26, 3.083, 0.973], [10.085, 6.833, 8.153], [6.575, 7.295, 8.972], [1.568, 9.36, 2.735], [8.789, 4.154, 9.948], [3.809, 7.852, 0.636], [9.802, 1.567, 4.22], [4.998, 8.645, 5.657], [7.088, 2.533, 2.709], [6.575, 10.308, 0.287], [9.99, 0.062, 1.159], [7.21, 6.773, 4.309], [9.707, 4.932, 2.262], [0.649, 7.126, 0.282], [2.33, 0.009, 5.541], [0.444, 1.742, 7.344], [2.674, 5.495, 2.55], [1.157, 9.405, 8.82], [5.032, 10.668, 8.191], [5.114, 2.498, 0.139], [6.872, 1.581, 5.979], [8.206, 9.652, 6.761], [4.346, 0.687, 3.216], [6.104, 5.345, 0.895], [4.325, 5.866, 6.804], [9.561, 4.527, 5.372], [1.339, 7.208, 5.468]], "O": [[7.018, 3.321, 10.492], [8.495, 0.446, 5.418], [8.606, 0.499, 10.449], [5.452, 3.537, 1.853], [9.078, 5.89, 3.916], [2.645, 3.552, 2.254], [7.133, 3.134, 7.145], [4.488, 6.199, 1.91], [5.61, 0.893, 9.88], [5.832, 1.019, 1.646], [0.878, 7.923, 7.426], [2.053, 5.713, 4.37], [8.046, 2.824, 4.528], [2.58, 5.979, 0.079], [9.959, 3.598, 0.654], [3.54, 1.623, 5.049], [8.341, 7.883, 7.949], [5.884, 1.673, 4.177], [7.747, 4.397, 2.064], [2.25, 7.567, 2.014], [0.57, 1.023, 5.384], [7.586, 0.674, 7.957], [6.345, 9.345, 9.278], [3.302, 10.442, 9.376], [8.747, 4.981, 7.975], [8.502, 8.403, 3.336], [2.261, 2.56, 7.113], [0.215, 7.813, 3.715], [10.467, 8.268, 9.629], [10.355, 3.582, 3.673], [1.959, 9.054, 4.761], [9.646, 2.372, 8.877], [2.915, 9.947, 1.186], [4.886, 1.708, 7.229], [10.337, 10.306, 3.403], [2.176, 8.235, 10.131], [7.132, 8.338, 5.48], [5.334, 6.616, 4.901], [7.017, 6.919, 2.138], [0.994, 0.178, 10.324], [3.108, 5.431, 8.303], [0.422, 1.432, 1.769], [9.743, 8.888, 5.677], [4.298, 4.014, 6.043], [4.446, 4.269, 10.291], [8.205, 9.191, 0.935], [4.713, 9.793, 3.991], [2.38, 0.296, 3.39], [3.782, 9.95, 6.722], [1.866, 3.651, 9.958], [0.804, 5.27, 1.621], [3.146, 1.64, 0.434], [8.635, 1.23, 2.407], [0.185, 9.109, 1.257], [7.616, 5.301, 5.753], [10.676, 5.889, 6.307], [5.251, 6.86, 10.389], [9.995, 2.789, 6.202], [6.212, 10.319, 6.442], [1.498, 0.009, 7.412], [10.518, 5.73, 9.76], [7.623, 5.889, 10.29], [5.316, 9.109, 1.057], [5.277, 7.726, 7.513], [9.544, 6.858, 1.338], [6.107, 5.46, 7.931], [3.238, 7.356, 6.087], [9.918, 10.729, 8.092]], "Si": [[3.73, 2.563, 6.394], [8.332, 7.833, 1.782], [7.315, 4.687, 7.231], [9.873, 8.876, 4.093], [8.884, 0.918, 8.903], [2.968, 4.836, 9.79], [2.605, 0.174, 10.761]]}}, "structure_relaxed_by_dft": {"cubic_cell_side_angstrom": 10.775, "positions_angstrom": {"Hf": [[1.259, 3.058, 0.997], [10.056, 6.806, 8.129], [6.563, 7.284, 8.945], [1.578, 9.321, 2.732], [8.79, 4.144, 9.912], [3.811, 7.816, 0.64], [9.8, 1.556, 4.192], [4.974, 8.631, 5.613], [7.072, 2.518, 2.695], [6.56, 10.291, 0.294], [9.957, 0.042, 1.144], [7.17, 6.743, 4.277], [9.688, 4.917, 2.274], [0.66, 7.095, 0.292], [2.336, 0.014, 5.522], [0.456, 1.745, 7.33], [2.687, 5.459, 2.572], [1.172, 9.367, 8.785], [5.037, 10.645, 8.159], [5.091, 2.501, 0.131], [6.855, 1.577, 5.938], [8.175, 9.617, 6.725], [4.295, 0.745, 3.182], [6.097, 5.324, 0.872], [4.303, 5.872, 6.78], [9.498, 4.502, 5.368], [1.32, 7.185, 5.461]], "O": [[6.993, 3.34, 10.473], [8.479, 0.438, 5.39], [8.569, 0.508, 10.414], [5.433, 3.528, 1.844], [9.042, 5.877, 3.917], [2.656, 3.51, 2.281], [7.124, 3.116, 7.132], [4.485, 6.167, 1.9], [5.589, 0.897, 9.848], [5.811, 1.022, 1.632], [0.891, 7.891, 7.414], [2.056, 5.679, 4.393], [8.029, 2.822, 4.509], [2.566, 5.955, 0.073], [9.932, 3.582, 0.666], [3.516, 1.645, 5.016], [8.319, 7.862, 7.921], [5.859, 1.671, 4.155], [7.732, 4.386, 2.065], [2.252, 7.519, 2.013], [0.566, 1.006, 5.382], [7.538, 0.666, 7.926], [6.331, 9.319, 9.258], [3.294, 10.42, 9.35], [8.711, 4.977, 7.94], [8.475, 8.372, 3.323], [2.264, 2.583, 7.088], [0.222, 7.767, 3.696], [10.447, 8.234, 9.605], [10.335, 3.573, 3.672], [1.944, 9.028, 4.749], [9.612, 2.368, 8.847], [2.932, 9.911, 1.193], [4.872, 1.712, 7.192], [10.311, 10.261, 3.389], [2.19, 8.21, 10.104], [7.109, 8.313, 5.445], [5.292, 6.605, 4.87], [6.997, 6.897, 2.104], [0.978, 0.183, 10.321], [3.058, 5.411, 8.253], [0.396, 1.423, 1.819], [9.729, 8.838, 5.671], [4.326, 4.021, 6.005], [4.412, 4.25, 10.227], [8.204, 9.173, 0.927], [4.651, 9.806, 3.975], [2.344, 0.311, 3.38], [3.767, 9.922, 6.714], [1.83, 3.621, 9.929], [0.826, 5.228, 1.637], [3.124, 1.637, 0.461], [8.592, 1.202, 2.391], [0.199, 9.066, 1.257], [7.55, 5.289, 5.735], [10.624, 5.877, 6.291], [5.227, 6.83, 10.342], [9.962, 2.769, 6.181], [6.187, 10.29, 6.397], [1.502, 0.026, 7.404], [10.486, 5.688, 9.734], [7.616, 5.887, 10.25], [5.333, 9.06, 1.063], [5.281, 7.711, 7.469], [9.527, 6.827, 1.334], [6.065, 5.444, 7.925], [3.22, 7.366, 6.076], [9.878, 10.684, 8.065]], "Si": [[3.728, 2.581, 6.361], [8.314, 7.808, 1.767], [7.267, 4.673, 7.215], [9.848, 8.835, 4.082], [8.844, 0.913, 8.865], [2.931, 4.812, 9.741], [2.598, 0.17, 10.738]]}}, "run_times": ["melt and quench on the learned potential PET-MAD-S 1.6, 4 runs (99 to 102 atoms): 4,720 to 8,307 s each on 4 vCPUs (AMD EPYC, Intel Xeon).", "r²SCAN+rVV10 relaxation in VASP, 6 runs (99 to 102 atoms): 295 to 596 s each on 16 vCPUs (AMD EPYC).", "r²SCAN response to a field in VASP, 4 runs (99 to 102 atoms): 1,277 to 1,875 s each on 16 vCPUs (AMD EPYC).", "r²SCAN+rVV10 force constants in VASP, 4 runs (99 to 102 atoms): 483 to 808 s each on 16 vCPUs (AMD EPYC, Intel Xeon).", "r²SCAN+rVV10 elastic constants in VASP, 5 runs (99 to 102 atoms): 859 to 2,600 s each on 16 vCPUs (AMD EPYC, Intel Xeon).", "HSE06 levels in VASP, 4 runs (99 to 102 atoms): 155 to 281 s each on 16 vCPUs (AMD EPYC, Intel Xeon).", "r²SCAN optical spectrum in VASP, 4 runs (99 to 102 atoms): 449 to 771 s each on 16 vCPUs (AMD EPYC, Intel Xeon).", "melt and quench on the learned potential PET-MAD-S 1.6 (with VASP's single points, to correct its pressure), 2 runs (102 atoms): 6,279 to 7,161 s each on 4 vCPUs (AMD EPYC).", "r²SCAN+rVV10 elastic constants in VASP, with no result: 1,302 s on 16 vCPUs (AMD EPYC)."]}